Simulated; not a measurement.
{"formula": "Cs2Cd2Po2S", "space_group": "C2/m", "property": "electric field gradients and quadrupole couplings", "method": {"name": "r²SCAN+rVV10", "program": "dft", "known_error": "In our tests on 74 crystals, 83 quadrupole couplings of various elements lay typically 10% from the measured ones, and within 25% four times in five, though small ones can be far off."}, "notes": ["The gradients are for atoms at rest. Vzz is the tensor's principal value of largest size. A coupling is the size of eQVzz/h, for the isotope's tabulated quadrupole moment Q (Stone, IAEA, INDC(NDS)-0833, 2021).", "Spin–orbit coupling is left out, which can move the gradients at and beside Po. In our tests it moved some heavy elements' by next to nothing, and Bi's in Bi₂Se₃ by over half.", "We haven't compared a gradient at Po with measurement, so the known error doesn't cover it.", "The remaining notes are on the crystal's structure and ground state.", "Nearly all the compounds of Po from which the hull is built are copies of like elements' compounds, so a missing competing phase is likelier than usual.", "Without spin–orbit coupling, the gap in r²SCAN+rVV10 of a compound of Pb, Bi or Po can be far wider than the real one, as it is in PbTe and Bi₂Te₃.", "With spin–orbit coupling a gap in r²SCAN+rVV10 is usually too narrow, so it needn't be nearer the real one than the gap without."], "structure": {"cell": {"a": 14.79, "b": 4.736, "c": 8.998, "beta": 121.5}, "sites": [["Cs", "4i", 0.447, 0, 0.6915], ["Cd", "4i", 0.1866, 0, 0.0703], ["Po", "4i", 0.1878, 0, 0.7358], ["S", "2a", 0, 0, 0]], "relaxed_in": "r²SCAN+rVV10", "starting_structure": "a guess, made by putting other elements into another crystal's structure, with its cell estimated from like compounds, by learned potentials and a fit to DFT's volumes"}, "values": {"sites": {"Cs": {"Vzz_1e21_V_per_m2": 5.83, "asymmetry": 0.09, "isotope": "133Cs", "quadrupole_coupling_size_MHz": 0.483, "highest_NQR_line_MHz": 0.103}, "Cd": {"Vzz_1e21_V_per_m2": -4.87, "asymmetry": 0.5}, "Po": {"Vzz_1e21_V_per_m2": -30.6, "asymmetry": 0.59}, "S": {"Vzz_1e21_V_per_m2": 13.6, "asymmetry": 0.07, "Vzz_axis": "towards a neighbouring Cd", "isotope": "33S", "quadrupole_coupling_size_MHz": 22.8, "highest_NQR_line_MHz": 11.4}}}, "ground_state": {"method": "r²SCAN+rVV10", "program": "dft", "energy_above_hull_meV_per_atom": 4, "magnetic_order": "none"}, "notes_on_the_results": {"notes": ["By Löwdin's projections, S's p orbital along the axis of Vzz holds 1.57 electrons, and the two across it 1.73 each on average. These counts move charge from anions to cations, so they compare only between sites with like neighbours, and to about 0.03 electron. In our tests an imbalance of under 0.2 electron followed the gradient poorly."]}, "run_times": {"this_property": ["r²SCAN+rVV10 single point with electric field gradients (7 atoms, 144 k-points): 37 s on 4 vCPUs (Intel Xeon).", "r²SCAN+rVV10 single point (7 atoms, 144 k-points): 49 s on 4 vCPUs (Intel Xeon).", "Together these used 5.7 vCPU-minutes."]}}